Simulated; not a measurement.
{"title": "H₂O replacing Cl on (*Si)₃SiCl, with a second H₂O as the proton's relay, on Si(111), with one Cl on each top Si atom", "sort": "exchange of an end group", "process": "chemical etching, by neutral molecules or atoms in a vacuum, with no ions, light or solvent", "equation": "(*Si)₃SiCl + H₂O(g) + H₂O(g) → (*Si)₃Si(OH) + HCl(g) + H₂O(g)", "notation": "A star marks an atom that is bound to the rest of the solid, a dot a dangling bond, and (g) one molecule or atom in the gas.", "surface": "Si(111), with one Cl on each top Si atom.", "molecules": ["H₂O, water"], "series": [{"series": "A molecule breaks one of a surface atom's bonds (the etchant: H₂O; the surface: Si(111), with one Cl on each top Si atom; the site: 1; the bond: to Cl; the atom's end groups: Cl; the atom's bonds to the solid: 3)", "what_changes": "the proton's relay", "here": "H₂O"}, {"series": "A molecule breaks one of a surface atom's bonds (the etchant: H₂O; the proton's relay: H₂O; the atom's end groups: Cl; the atom's bonds to the solid: 3; the kind of bond: an end group's)", "what_changes": "the surface and its site", "here": "Si(111), with one Cl on each top Si atom; site 1; (*Si)₃SiCl; bond to Cl"}, {"series": "A molecule breaks one of a surface atom's bonds (the etchant: H₂O; the proton's relay: H₂O; the surface: Si(111), with one X on each top Si atom; the site: 1; the bond: to X; the atom's end groups: X; the atom's bonds to the solid: 3)", "what_changes": "the halogen X", "here": "Cl"}], "method": {"slab": "The slab was cut from the bulk crystal, with 3 bilayers and an H-capped back. The lowest bilayer and its H are held. For this record DFT relaxed all but the 27 held atoms of the slab's 72 (Si₅₄H₉Cl₉), in a periodic cell of 11.53 by 11.53 Å at 120° (1.15 nm²) that is 27.5 Å high.", "dft": "Plane-wave PAW DFT, with a cutoff of 540 eV (around which the plane waves fade out), a 2×2 mesh of k-points shifted from Γ by 0.5 and 0.5 of a step, Gaussian smearing of 0.01 eV and a dipole correction. Each gas is one molecule in a box, at the same cutoff. Structures were converged on r²SCAN+rVV10's own forces, to 0.03 eV/Å unless a doubt says otherwise, by our optimiser, in which a learned potential only chooses the next point. Each energy is then a single point with a search for lower electronic states, magnetic ones included. The values in HSE06-D3(BJ), rev-vdW-DF2, RPBE and ωB97M-V are such single points on r²SCAN+rVV10's structures, and not those methods' own minima or saddles. RPBE has no dispersion term, so can put a state that dispersion binds, as it does a large adsorbed molecule, far too high.", "search": "Paths were searched with the potential PET-MAD (PET-MAD-S 1.6, learned from r²SCAN without spin), with D3(BJ) added. From 1 choice of reacting atoms it relaxed 179 poses with the bonds half made, tried to climb from 27 of them to saddles, and drove the bonds from 16 other starts, and found 38 paths, repeats included. 8 of the lowest paths were then tried in DFT. The record gives one that runs downhill from the gas if there is one, and otherwise the lowest, preferring those without side reactions. Each saddle has a negative curvature in DFT, and was followed down on both sides. A lower path, or another reaction altogether, may exist. Any barrier between the gas and the path's start wasn't searched for in DFT. Beside those counts, a second search from 40 new starts, with another learned potential, offered DFT two further paths. The path that is given came from it. The lowest product was also sought by a second search, from new starts.", "clusters": "A value “on a cluster” is the slab's in ωB97M-V, plus the named method's less ωB97M-V's on H13ClO2Si4, which is cut from each structure around the reacting atoms, with H on its 9 cut bonds. A gas is its own cluster. Those runs are the DFT code's, all-electron and scalar-relativistic, with the functionals in x2c-TZVPPall with added diffuse functions, and with no counterpoise correction. CCSD(T) is on restricted Hartree–Fock orbitals, with a frozen core and frozen natural orbitals, in x2c-TZVPPall, and MP2 adds the step to x2c-QZVPPall with diffuse functions, without extrapolating. Whatever the cluster leaves out, such as most of a molecule's binding by dispersion, stays the hybrid's. As a test of the cut, the change from r²SCAN+rVV10 to ωB97M-V in the barrier differs by 0.05 eV between cluster and slab, or 6% of that value.", "zero_point_terms": "They are harmonic, from the vibrations of 11 atoms at and around the reacting bonds, with all the others held.", "warnings": "The optimiser's points go through the program's interface for dynamics, which can warn of a trajectory's energy whenever the search jumps to an unrelated structure. A real change of electronic state at a given structure shows against its single point, and is then listed as a doubt."}, "known_errors": ["Where 17 saddles from the same search were set against experiments, mostly for small molecules on silicon and metals, r²SCAN+rVV10's energy from the gas was off by 0.38 eV on average (70% of their mean size), and too low in 16. Against seven measured activation energies of eliminations from silanes, halodisilanes and germanes in the gas, r²SCAN+rVV10 with zero-point terms was off by 0.18 eV on average (8%), and missed our mark on the changes between like reactions (0.28 eV off, or about 100% of their mean size). On those molecules ωB97M-V (7%) and CCSD(T) (5%) met our marks. The highest step of one atom's removal didn't predict the measured activation energies of eight whole etches of Si and SiO₂, and missed our mark. Three of those, all by halogens or their atoms, had a stage for which no path to a stable product was found, and the other five were off by 0.8 eV on average (about 80%).", "In a random 44 steps with a whole barrier, a harder search from another seed moved that by a mean 0.04 eV (3%), and lowered no highest saddle by over 0.05 eV, but in two it found only a barrier 0.3 or 0.5 eV (5 or 48%) higher. Of eight with a partial or stray path, it lowered one by 1.05 eV (75% of those barriers' mean). Of 11 with no barrier, it gave a saddle in one. ", "Energies are electronic ones, extrapolated to no smearing, with no zero-point, thermal or entropy terms and no spin–orbit coupling. They hold for this slab and coverage, and the slab's size wasn't varied for this case."], "reacting_bonds": {"mechanism_searched": "The reacting Si atom gains OH, and the Cl atom from which it parts gains H. The proton goes by way of a second H₂O, which takes it and gives up one of its own.", "site_and_mechanism": "by a relay", "bonds_to_form": ["Si46–O73", "O76–H74", "Cl64–H77"], "bonds_to_break": ["O73–H74", "O76–H77", "Si46–Cl64"]}, "outcome": "Two saddles were found on the path.", "values": [{"quantity": "barrier", "definition": "The energy of saddle 1 less that of the path's start. It's the path's largest rise from a minimum to a later saddle. Each method takes its own largest such value, among the sound states that it calculated, so in CCSD(T) on a cluster, HSE06-D3(BJ), rev-vdW-DF2, RPBE and ωB97M-V it's from the path's start to saddle 2.", "eV": {"r²SCAN+rVV10": 0.89, "CCSD(T) on a cluster": 1.08, "HSE06-D3(BJ)": 1.02, "rev-vdW-DF2": 0.88, "RPBE": 1.71, "ωB97M-V": 0.99}, "agreement": "The slab's 4 methods with dispersion span 0.14 eV, or 16% of r²SCAN+rVV10's value.", "zero_point_term_to_add_eV": {"r²SCAN+rVV10": 0.03}}, {"quantity": "saddle's energy from the gas", "definition": "The energy of saddle 1 less that of the reactants apart. It's negative where the saddle lies below the gas's level. Each method takes its own largest such value, among the sound states that it calculated, so in CCSD(T) on a cluster, HSE06-D3(BJ), rev-vdW-DF2, RPBE and ωB97M-V it's from the reactants apart to saddle 2.", "eV": {"r²SCAN+rVV10": 0.4, "CCSD(T) on a cluster": 0.64, "HSE06-D3(BJ)": 0.57, "rev-vdW-DF2": 0.44, "RPBE": 1.62, "ωB97M-V": 0.54}, "agreement": "The slab's 4 methods with dispersion agree on the sign, and span 0.17 eV, or 42% of r²SCAN+rVV10's value. RPBE, without dispersion, has the same sign as r²SCAN+rVV10.", "zero_point_term_to_add_eV": {"r²SCAN+rVV10": 0.16}}, {"quantity": "reverse barrier", "definition": "The energy of saddle 1 less that of the path's end. It's the largest such rise on the way back from the path's end. Each method takes its own largest such value, among the sound states that it calculated, so in CCSD(T) on a cluster, HSE06-D3(BJ), rev-vdW-DF2, RPBE and ωB97M-V it's from the path's end to saddle 2.", "eV": {"r²SCAN+rVV10": 0.98, "CCSD(T) on a cluster": 1.09, "HSE06-D3(BJ)": 1.01, "rev-vdW-DF2": 0.94, "RPBE": 1.78, "ωB97M-V": 1.0}, "agreement": "The slab's 4 methods with dispersion span 0.07 eV, or 7% of r²SCAN+rVV10's value.", "zero_point_term_to_add_eV": {"r²SCAN+rVV10": 0.08}}, {"quantity": "largest rise", "definition": "Each method's own largest rise from one state to a later one, between the reactants and the products, among the states that it calculated. In r²SCAN+rVV10 it's from the path's start to saddle 1.", "eV": {"r²SCAN+rVV10": 0.89, "CCSD(T) on a cluster": 1.08, "HSE06-D3(BJ)": 1.02, "rev-vdW-DF2": 0.88, "RPBE": 1.71, "ωB97M-V": 0.99}, "agreement": "The slab's 4 methods with dispersion span 0.14 eV, or 16% of r²SCAN+rVV10's value.", "zero_point_term_to_add_eV": {"r²SCAN+rVV10": 0.03}}, {"quantity": "adsorption energy", "definition": "The energy of the path's start less that of the reactants apart. It's negative where the gas binds, before it reacts. Only places near the reacting sites were searched.", "eV": {"r²SCAN+rVV10": -0.49, "CCSD(T) on a cluster": -0.44, "HSE06-D3(BJ)": -0.44, "rev-vdW-DF2": -0.43, "RPBE": -0.09, "ωB97M-V": -0.45}, "agreement": "The slab's 4 methods with dispersion agree on the sign, and span 0.06 eV, or 12% of r²SCAN+rVV10's value. RPBE, without dispersion, has the same sign as r²SCAN+rVV10.", "zero_point_term_to_add_eV": {"r²SCAN+rVV10": 0.13}}, {"quantity": "reaction energy", "definition": "The energy of the products apart less that of the reactants apart. It's negative where the step releases energy. The surface after was relaxed from this path's end, and may not be in its lowest form.", "eV": {"r²SCAN+rVV10": 0.1, "CCSD(T) on a cluster": 0.12, "HSE06-D3(BJ)": 0.21, "rev-vdW-DF2": 0.12, "RPBE": 0.03, "ωB97M-V": 0.14}, "agreement": "The slab's 4 methods with dispersion agree on the sign, and span 0.11 eV.", "zero_point_term_to_add_eV": {"r²SCAN+rVV10": -0.07}}, {"quantity": "reaction energy before anything leaves", "definition": "The energy of the path's end less that of the reactants apart.", "eV": {"r²SCAN+rVV10": -0.58, "CCSD(T) on a cluster": -0.45, "HSE06-D3(BJ)": -0.44, "rev-vdW-DF2": -0.5, "RPBE": -0.16, "ωB97M-V": -0.45}, "agreement": "The slab's 4 methods with dispersion agree on the sign, and span 0.14 eV, or 24% of r²SCAN+rVV10's value. RPBE, without dispersion, has the same sign as r²SCAN+rVV10.", "zero_point_term_to_add_eV": {"r²SCAN+rVV10": 0.08}}, {"quantity": "desorption energy of what leaves", "definition": "The energy of the products apart less that of the path's end. It includes the surface's relaxation afterwards, and no barrier to it was searched for.", "eV": {"r²SCAN+rVV10": 0.67, "CCSD(T) on a cluster": 0.57, "HSE06-D3(BJ)": 0.65, "rev-vdW-DF2": 0.62, "RPBE": 0.19, "ωB97M-V": 0.59}, "agreement": "The slab's 4 methods with dispersion agree on the sign, and span 0.08 eV, or 12% of r²SCAN+rVV10's value. RPBE, without dispersion, has the same sign as r²SCAN+rVV10.", "zero_point_term_to_add_eV": {"r²SCAN+rVV10": -0.14}}], "rate_constants": {"about": "log₁₀ of rates in s⁻¹ over one saddle at one site, by harmonic transition-state theory. Each takes its method's energies, and r²SCAN+rVV10's quantum vibrations of the atoms that the zero-point terms cover, with those under 50 cm⁻¹ raised to that. The spread is that of the methods with dispersion. It isn't the whole error, since tunnelling, other paths, anharmonic motion and the other atoms' entropy are left out. None is given where a barrier is too low for the theory, or from a molecule that the method binds by under 3kT. They haven't been checked against measurements, and aren't rates of growth or etching.", "tables": [{"of": "From the path's start over saddle 1. The molecule can desorb instead, so this doesn't rank gases by how readily they react. In CCSD(T) on a cluster, HSE06-D3(BJ) and ωB97M-V another of the path's rises is larger, so there the step can be slower than this.", "rates": [{"celsius": 25, "log10_per_second": {"r²SCAN+rVV10": -5.0, "CCSD(T) on a cluster": -6.6, "HSE06-D3(BJ)": -6.0, "rev-vdW-DF2": -4.6, "RPBE": null, "ωB97M-V": -4.5}, "spread_in_decades": 2.1}, {"celsius": 250, "log10_per_second": {"r²SCAN+rVV10": 1.4, "CCSD(T) on a cluster": 0.5, "HSE06-D3(BJ)": 0.8, "rev-vdW-DF2": 1.6, "RPBE": null, "ωB97M-V": 1.7}, "spread_in_decades": 1.2}, {"celsius": 600, "log10_per_second": {"r²SCAN+rVV10": 4.7, "CCSD(T) on a cluster": 4.2, "HSE06-D3(BJ)": 4.4, "rev-vdW-DF2": 4.9, "RPBE": null, "ωB97M-V": 4.9}, "spread_in_decades": 0.7}]}, {"of": "Backwards from the path's end over saddle 1. The molecule can desorb instead, so this doesn't rank gases by how readily they react. In CCSD(T) on a cluster, HSE06-D3(BJ) and ωB97M-V another of the path's rises is larger, so there the step can be slower than this.", "rates": [{"celsius": 25, "log10_per_second": {"r²SCAN+rVV10": -6.4, "CCSD(T) on a cluster": -6.7, "HSE06-D3(BJ)": -6.0, "rev-vdW-DF2": -5.7, "RPBE": null, "ωB97M-V": -4.6}, "spread_in_decades": 2.1}, {"celsius": 250, "log10_per_second": {"r²SCAN+rVV10": 1.2, "CCSD(T) on a cluster": 1.0, "HSE06-D3(BJ)": 1.5, "rev-vdW-DF2": 1.6, "RPBE": null, "ωB97M-V": 2.2}, "spread_in_decades": 1.2}, {"celsius": 600, "log10_per_second": {"r²SCAN+rVV10": 5.2, "CCSD(T) on a cluster": 5.1, "HSE06-D3(BJ)": 5.4, "rev-vdW-DF2": 5.5, "RPBE": null, "ωB97M-V": 5.9}, "spread_in_decades": 0.8}]}]}, "notes": ["A separate search over sites and conformers found no product of this equation alone that lies more than 0.05 eV below this path's."], "states": {"about": "All of these are r²SCAN+rVV10's, unless a key names another method. An atom's number is its place in the cell, and a bonded neighbour is any atom within about 1.3 times the sum of the covalent radii, which at a saddle can be a mere contact. Energies count from the surface before the step, with any arriving gas far away. An imaginary wavenumber is from DFT's curvature along a direction that the optimiser's model gave, so its size is a lower limit. Stiff vibrations are the harmonic ones above 1300 cm⁻¹, of the atoms around the reacting bonds alone. Bader's charges are left out where their basins were doubtful, and on a slab with covalent bonds between like atoms, where their signs can mislead. Löwdin's are on another scale, and are too positive by the electrons that their orbitals miss, as their mean shows. A slab's gap and edges are those of the whole thin slab at its k-points, surface states and underside included, so they aren't the material's own. Those points omit Γ, so they can overstate even the slab's gap, and serve only to compare states. Where a molecule has no bound empty level, its LUMO is a state of its box. The dipole is the whole cell's, and is positive where its positive end is on top.", "in_order": [{"state": "the surface before the step", "is": "a minimum", "lengths_Å": {"Si46–Cl64": 2.06}, "bonded_neighbours_Å": {"Si46": "Cl64 2.06, Si45 2.35, Si37 2.35, Si43 2.35", "Cl64": "Si46 2.06"}, "loewdin_charges_e": {"Si46": 0.4, "Cl64": -0.2, "mean of all atoms": 0.05}, "gap_eV": {"r²SCAN+rVV10": 1.32, "HSE06-D3(BJ)": 1.75}, "band_edges_from_the_vacuum_eV": {"r²SCAN+rVV10": {"highest_filled": -6.04, "lowest_empty": -4.72}, "HSE06-D3(BJ)": {"highest_filled": -6.37, "lowest_empty": -4.61}}, "dipole_e_Å": -0.7}, {"state": "the first arriving gas", "is": "a molecule of H₂O", "lengths_Å": {"O73–H74": 0.96}, "stiff_vibrations_per_cm": [1642, 3811, 3913], "bonded_neighbours_Å": {"O73": "H74 0.96, H75 0.96", "H74": "O73 0.96"}, "loewdin_charges_e": {"O73": -0.73, "H74": 0.43, "mean of all atoms": 0.04}, "homo_lumo_gap_eV": {"r²SCAN+rVV10": 7.22, "HSE06-D3(BJ)": 7.97}}, {"state": "the second arriving gas", "is": "a molecule of H₂O", "lengths_Å": {"O76–H77": 0.96}, "stiff_vibrations_per_cm": [1642, 3811, 3913], "bonded_neighbours_Å": {"O76": "H77 0.96, H78 0.96", "H77": "O76 0.96"}, "loewdin_charges_e": {"O76": -0.73, "H77": 0.43, "mean of all atoms": 0.04}, "homo_lumo_gap_eV": {"r²SCAN+rVV10": 7.22, "HSE06-D3(BJ)": 7.97}}, {"state": "the path's start", "is": "a minimum", "energy_eV": -0.49, "lengths_Å": {"Si46–O73": 5.72, "O76–H74": 1.89, "Cl64–H77": 2.64, "O73–H74": 0.97, "O76–H77": 0.96, "Si46–Cl64": 2.07}, "stiff_vibrations_per_cm": [1633, 1665, 3607, 3769, 3868, 3871], "bonded_neighbours_Å": {"Si46": "Cl64 2.07, Si45 2.35, Si37 2.35, Si43 2.35", "Cl64": "Si46 2.07", "O73": "H75 0.96, H74 0.97", "H74": "O73 0.97", "O76": "H78 0.96, H77 0.96", "H77": "O76 0.96"}, "loewdin_charges_e": {"Si46": 0.39, "Cl64": -0.2, "O73": -0.76, "H74": 0.4, "O76": -0.7, "H77": 0.4, "mean of all atoms": 0.05}, "gap_eV": {"r²SCAN+rVV10": 1.32, "HSE06-D3(BJ)": 1.75}, "dipole_e_Å": -0.7}, {"state": "saddle 1", "is": "a saddle", "energy_eV": 0.4, "lengths_Å": {"Si46–O73": 2.3, "O76–H74": 1.67, "Cl64–H77": 2.82, "O73–H74": 1.0, "O76–H77": 0.96, "Si46–Cl64": 2.13}, "angles_deg": {"H74–O73–Si46": 117, "Cl64–Si46–O73": 76, "O73–H74–O76": 176, "H77–O76–H74": 103, "O76–H77–Cl64": 112, "Si46–Cl64–H77": 112}, "imaginary_wavenumber_per_cm": 118, "stiff_vibrations_per_cm": [1624, 1645, 3129, 3594, 3761, 3847], "bonded_neighbours_Å": {"Si46": "Cl64 2.13, Si43 2.36, Si37 2.37, Si45 2.38", "Cl64": "Si46 2.13", "O73": "H75 0.97, H74 1.00", "H74": "O73 1.00", "O76": "H77 0.96, H78 0.96", "H77": "O76 0.96"}, "loewdin_charges_e": {"Si46": 0.48, "Cl64": -0.25, "O73": -0.68, "H74": 0.39, "O76": -0.67, "H77": 0.43, "mean of all atoms": 0.04}, "gap_eV": {"r²SCAN+rVV10": 1.32, "HSE06-D3(BJ)": 1.75}, "dipole_e_Å": -0.44}, {"state": "intermediate 1", "is": "a minimum", "energy_eV": 0.15, "lengths_Å": {"Si46–O73": 1.8, "O76–H74": 1.45, "Cl64–H77": 2.56, "O73–H74": 1.05, "O76–H77": 0.97, "Si46–Cl64": 2.26}}, {"state": "saddle 2", "is": "a saddle", "energy_eV": 0.38, "lengths_Å": {"Si46–O73": 1.67, "O76–H74": 0.99, "Cl64–H77": 1.55, "O73–H74": 1.71, "O76–H77": 1.21, "Si46–Cl64": 3.02}, "angles_deg": {"H74–O73–Si46": 133, "Cl64–Si46–O73": 66, "O73–H74–O76": 147, "H77–O76–H74": 93, "O76–H77–Cl64": 166, "Si46–Cl64–H77": 88}, "imaginary_wavenumber_per_cm": 117, "stiff_vibrations_per_cm": [1493, 1636, 3298, 3510, 3599], "bonded_neighbours_Å": {"Si46": "O73 1.67, Si45 2.35, Si43 2.36, Si37 2.37", "Cl64": "H77 1.55", "O73": "H75 0.97, Si46 1.67", "H74": "O76 0.99", "O76": "H78 0.97, H74 0.99, H77 1.21", "H77": "O76 1.21, Cl64 1.55"}, "loewdin_charges_e": {"Si46": 0.63, "Cl64": -0.39, "O73": -0.72, "H74": 0.42, "O76": -0.56, "H77": 0.31, "mean of all atoms": 0.04}, "gap_eV": {"r²SCAN+rVV10": 1.35, "HSE06-D3(BJ)": 1.78}, "dipole_e_Å": -0.56}, {"state": "the path's end", "is": "a minimum", "energy_eV": -0.58, "lengths_Å": {"Si46–O73": 1.66, "O76–H74": 0.97, "Cl64–H77": 1.32, "O73–H74": 1.94, "O76–H77": 1.69, "Si46–Cl64": 6.19}, "stiff_vibrations_per_cm": [1632, 2350, 3673, 3758, 3855], "bonded_neighbours_Å": {"Si46": "O73 1.66, Si45 2.35, Si37 2.35, Si43 2.36", "Cl64": "H77 1.32", "O73": "H75 0.97, Si46 1.66", "H74": "O76 0.97", "O76": "H78 0.96, H74 0.97", "H77": "Cl64 1.32"}, "loewdin_charges_e": {"Si46": 0.64, "Cl64": -0.29, "O73": -0.72, "H74": 0.41, "O76": -0.68, "H77": 0.27, "mean of all atoms": 0.04}, "gap_eV": {"r²SCAN+rVV10": 1.32, "HSE06-D3(BJ)": 1.75}, "dipole_e_Å": -1.04}, {"state": "the surface after the step", "is": "a minimum", "lengths_Å": {"Si46–O73": 1.64}, "stiff_vibrations_per_cm": [3802], "bonded_neighbours_Å": {"Si46": "O73 1.64, Si37 2.35, Si45 2.35, Si43 2.36", "O73": "H75 0.96, Si46 1.64"}, "loewdin_charges_e": {"Si46": 0.66, "O73": -0.73, "mean of all atoms": 0.05}, "gap_eV": {"r²SCAN+rVV10": 1.32, "HSE06-D3(BJ)": 1.75}, "band_edges_from_the_vacuum_eV": {"r²SCAN+rVV10": {"highest_filled": -5.93, "lowest_empty": -4.61}, "HSE06-D3(BJ)": {"highest_filled": -6.27, "lowest_empty": -4.51}}, "dipole_e_Å": -0.63}, {"state": "the first leaving gas", "is": "a molecule of HCl", "lengths_Å": {"Cl64–H77": 1.28}, "stiff_vibrations_per_cm": [2972], "bonded_neighbours_Å": {"Cl64": "H77 1.28", "H77": "Cl64 1.28"}, "loewdin_charges_e": {"Cl64": -0.19, "H77": 0.28, "mean of all atoms": 0.05}, "homo_lumo_gap_eV": {"r²SCAN+rVV10": 7.77, "HSE06-D3(BJ)": 8.29}}, {"state": "the second leaving gas", "is": "a molecule of H₂O", "lengths_Å": {"O76–H74": 0.96}, "stiff_vibrations_per_cm": [1642, 3811, 3914], "bonded_neighbours_Å": {"H74": "O76 0.96", "O76": "H74 0.96, H78 0.96"}, "loewdin_charges_e": {"H74": 0.43, "O76": -0.73, "mean of all atoms": 0.04}, "homo_lumo_gap_eV": {"r²SCAN+rVV10": 7.22, "HSE06-D3(BJ)": 7.97}}]}, "structures": {"about": "Positions in Å of the reacting groups and the atoms that hold them, with the vacuum along +z. The minima and saddles are r²SCAN+rVV10's. The slab is periodic in its plane, so two bonded atoms may be printed a cell apart.", "the path's start": "Si37 5.76 5.55 13.77; Si43 1.92 5.55 13.77; Si45 3.84 2.21 13.76; Si46 3.84 4.43 14.53; Cl64 3.82 4.44 16.60; O73 3.70 1.30 19.32; H74 4.37 2.01 19.31; H75 3.30 1.35 20.19; O76 5.74 3.29 19.17; H77 5.71 3.63 18.27; H78 6.60 2.87 19.23", "saddle 1": "Si37 5.73 5.53 13.80; Si43 1.94 5.54 13.79; Si45 3.85 2.26 13.87; Si46 3.83 4.48 14.74; Cl64 3.87 5.66 16.50; O73 3.83 2.95 16.46; H74 4.35 3.19 17.28; H75 2.99 2.56 16.77; O76 5.29 3.54 18.61; H77 5.46 4.49 18.52; H78 6.13 3.12 18.39", "saddle 2": "Si37 5.71 5.53 13.94; Si43 1.94 5.57 13.88; Si45 3.84 2.22 13.63; Si46 3.80 4.33 14.67; Cl64 3.81 6.41 16.86; O73 3.75 3.69 16.21; H74 4.77 3.85 17.57; H75 3.26 2.85 16.30; O76 5.20 4.48 18.20; H77 4.68 5.44 17.71; H78 6.14 4.50 17.92", "the path's end": "Si37 5.75 5.55 13.79; Si43 1.93 5.55 13.76; Si45 3.85 2.22 13.74; Si46 3.84 4.42 14.57; Cl64 3.84 7.95 19.66; O73 3.88 4.42 16.23; H74 4.75 5.14 17.81; H75 3.25 3.85 16.69; O76 4.87 5.25 18.77; H77 4.28 6.76 19.27; H78 5.81 5.19 18.92"}, "run_times": ["search for the step's paths with the learned potential PET-MAD and D3(BJ) (78 atoms): 2,136 s on 16 vCPUs (AMD EPYC).", "starts for a second search with the learned potential PET-MAD and D3(BJ) (78 atoms): 237 s on 8 vCPUs (AMD EPYC).", "searches for saddles and their ends with a learned potential, and not DFT (78 atoms): 199 s on one shared H100.", "single points on a second search's paths with the learned potential PET-MAD and D3(BJ) (78 atoms): 137 s on 4 vCPUs (AMD EPYC).", "r²SCAN+rVV10 relaxation, with the learned potential PET-MAD choosing the steps, 9 runs (72 to 78 atoms): 33 to 187 s each on 16 vCPUs (AMD EPYC, Intel Xeon, Intel Xeon 6975P-C).", "r²SCAN+rVV10 single point, with a search for lower electronic states, 14 runs (72 to 78 atoms): 50 to 180 s each on 16 vCPUs (AMD EPYC, Intel Xeon).", "r²SCAN+rVV10 relaxation of a molecule in the DFT code, with the learned potential PET-MAD choosing the steps, 3 runs (2 to 3 atoms): 9 to 29 s each on 8 vCPUs (AMD EPYC, Intel Xeon).", "r²SCAN+rVV10 single point of a molecule in the DFT code, with a search for lower electronic states, 3 runs (2 to 3 atoms): 13 to 30 s each on 8 vCPUs (AMD EPYC, Intel Xeon).", "r²SCAN+rVV10 search for saddles and their ends in the DFT code, with the learned potential PET-MAD choosing the steps (78 atoms): 2,657 s on 16 vCPUs (Intel Xeon).", "search for the lowest product with the learned potential PET-MAD and D3(BJ), 2 runs (75 to 78 atoms): 128 to 185 s each on 16 vCPUs (AMD EPYC).", "first guesses at the step's saddles with the learned potential PET-MAD and D3(BJ) (75 atoms): 298 s on 16 vCPUs (AMD EPYC).", "relaxations with a learned potential, and not DFT (73 atoms): 21 s on one shared H100.", "checks of the proposed structures with the learned potential PET-MAD and D3(BJ) (75 atoms): 19 s on 8 vCPUs (AMD EPYC).", "rev-vdW-DF2 single point of a molecule in the DFT code, with a search for lower electronic states, 3 runs (2 to 3 atoms): 9 to 29 s each on 8 vCPUs (AMD EPYC, Intel Xeon).", "RPBE single point of a molecule in the DFT code, with a search for lower electronic states, 3 runs (2 to 3 atoms): 6 to 17 s each on 8 vCPUs (AMD EPYC, Intel Xeon).", "HSE06-D3(BJ) single point of a molecule in the DFT code, with a search for lower electronic states, 3 runs (2 to 3 atoms): 11 to 29 s each on 8 vCPUs (AMD EPYC, Intel Xeon).", "ωB97M-V single point of a molecule in the DFT code, with a search for lower electronic states, 3 runs (2 to 3 atoms): 30 to 76 s each on 8 vCPUs (AMD EPYC, Intel Xeon).", "rev-vdW-DF2 single point, with a search for lower electronic states (72 atoms): 118 s on 16 vCPUs (Intel Xeon).", "RPBE single point, with a search for lower electronic states (72 atoms): 43 s on 16 vCPUs (Intel Xeon).", "HSE06-D3(BJ) single point, with a search for lower electronic states (72 atoms): 536 s on 16 vCPUs (Intel Xeon).", "ωB97M-V single point, with a search for lower electronic states (72 atoms): 1,335 s on 16 vCPUs (Intel Xeon).", "rev-vdW-DF2 single points on 5 structures in the DFT code, with a search for lower electronic states (78 atoms): 308 s on 16 vCPUs (AMD EPYC).", "RPBE single points on 5 structures in the DFT code, with a search for lower electronic states (78 atoms): 260 s on 16 vCPUs (Intel Xeon).", "HSE06-D3(BJ) single points on 5 structures in the DFT code, with a search for lower electronic states (78 atoms): 2,892 s on 16 vCPUs (Intel Xeon).", "ωB97M-V single points on 5 structures in the DFT code, with a search for lower electronic states (78 atoms): 8,703 s on 16 vCPUs (AMD EPYC).", "r²SCAN+rVV10 force constants by finite differences in the DFT code, 6 runs (72 to 78 atoms): 177 to 1,397 s each on 16 vCPUs (AMD EPYC, Intel Xeon).", "r²SCAN+rVV10 force constants by finite differences in the DFT code, 3 runs (2 to 3 atoms): 24 to 120 s each on 8 vCPUs (AMD EPYC, Intel Xeon).", "single points of a molecule or a capped cluster in HSE06-D3(BJ), ωB97M-V, r²SCAN+rVV10, in a triple-zeta basis, in the DFT code, 9 runs (2 to 20 atoms): 2 to 16 s each on 8 vCPUs (AMD EPYC).", "CCSD(T) of a molecule or a capped cluster in a triple-zeta basis, with MP2 in a quadruple-zeta one, in the DFT code, 5 runs (2 to 15 atoms): 2 to 33 s each on 8 vCPUs (AMD EPYC).", "CCSD(T) of a molecule or a capped cluster in a triple-zeta basis, with MP2 in a quadruple-zeta one, in the DFT code, 4 runs (20 atoms): 44 to 130 s each on 16 vCPUs (AMD EPYC, Intel Xeon)."]}